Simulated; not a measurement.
{"formula": "GeSi3", "space_group": "P-4m2", "property": "refractive index and optical absorption", "method": {"name": "r²SCAN by independent particles, moved to HSE06's gap, without excitons, local fields, phonons or spin–orbit coupling", "program": "dft", "known_error": "In our tests on 54 crystals with direct gaps over 1.2 eV, it missed the refractive index measured below the gap by 3% on average, while Abbe numbers were about a quarter too high, and absorption near the edge was often only half the measured."}, "caution": "Some of these results are doubtful; see the notes after them.", "values": {"refractive_index_at_long_wavelengths": 3.4, "electronic_permittivity": 11.6, "refractive_index_at_589_nm": 3.87, "refractive_index_at_589_nm_by_polarisation": {"across c": 3.86, "along c": 3.87}, "birefringence_at_long_wavelengths": 0.004, "birefringence_at_589_nm": 0.008, "abbe_number": null, "onset_of_direct_absorption_at_1_per_μm_eV": 2.79, "onset_above_band_gap_eV": 1.87, "onset_of_direct_absorption_at_10_per_μm_eV": 3.09, "direct_absorption_at_589_nm_per_μm": 0.36, "efficiency_of_an_ideal_solar_cell_0.5_μm_thick_by_direct_absorption_percent": 6.8}, "structure": {"cell": {"a": 3.885, "c": 5.493}, "sites": [["Ge", "1a", 0, 0, 0], ["Si", "1c", 0.5, 0.5, 0.5], ["Si", "2g", 0, 0.5, 0.2549]], "relaxed_in": "r²SCAN", "starting_structure": "an ordered model of a disordered alloy, made by putting other elements into a structure from the Materials Project or the Crystallography Open Database and relaxing it with the learned potential PET-OMat"}, "ground_state": {"method": "r²SCAN", "program": "dft", "energy_above_hull_meV_per_atom": 8, "magnetic_order": "none"}, "notes_on_the_results": {"notes": ["Every transition is moved up by 0.35 eV, which makes the least direct gap 1.20 eV, as in HSE06. The band gap in HSE06 is 0.92 eV, and without phonons nothing is absorbed between the two.", "The transition across r²SCAN's least direct gap, at Γ, is weak: its Kane energy 2|p|²/m is 0.21 eV, as a mean over polarisations (0.32 across c and 0.00 along c). That is summed over the 2 transitions within about 0.03 eV of the lowest. The first transition at that point whose mean Kane energy is 1 eV or more lies 1.89 eV higher.", "Direct absorption that is under 1 per μm, but can still matter in a thick piece, begins at the least direct gap of 1.20 eV.", "Some polarisation reaches 1 per μm at 2.78 eV, and at 2.92 eV all of them do, a spread of 0.15 eV. By axis, it is first reached at 2.78 eV across c and 2.92 eV along c.", "Up to 8 eV, the mean ε₂, smoothed, has a peak of 43 at 4.5 eV.", "Light of 589 nm lies above the direct gap, so the index there is the real part of a complex one, which we haven't tested and which can change fast with the wavelength. The mean index rises by 0.4715 from 656 to 486 nm, for an Abbe number of 6.1, which doesn't count, since the crystal absorbs at or near those wavelengths.", "Sunlight (AM1.5G) offers 52.1 mA/cm² above the band gap of 0.92 eV, of which a film 500 nm thick on a mirror, with no reflection at its front, absorbs 12.3 by direct transitions. With only the radiative loss of a perfect absorber with that gap, a film's efficiency would be 6.8%.", "The onsets share the error of HSE06's gap. In our tests on 27 semiconductors to which it gave under 1 eV, HSE06 missed the measured gap by 0.2 eV on average.", "The remaining notes are on the crystal's structure and ground state.", "At its size, the gap in r²SCAN is typically 20 to 40% too narrow, by our tests, and can be under half the real one."]}, "run_times": {"this_property": ["HSE06 single point with band energies (4 atoms, 245 k-points, bands at 4 k-points): 13 s on 16 vCPUs (AMD EPYC).", "r²SCAN single point with independent-particle optics, 2 runs (4 atoms, 392 k-points): 4 s (1 k-point for the optics, 7 empty bands) and 14 s (17 empty bands) on 4 vCPUs (AMD EPYC).", "Together these used 4.7 vCPU-minutes."]}}